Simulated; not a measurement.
{"formula": "KMgP3O9", "space_group": "P-6c2", "property": "point defect", "of": {"defect": "interstitial K"}, "method": {"name": "r²SCAN supercell at one k-point, searched from several starting structures in PBEsol, relaxed in VASP, given its energies by single points in our DFT code, corrected for its size, and set against HSE06's band edges", "program": "VASP 6.6.1 for the supercells' structures, with our DFT code for their energies, our DFT code for the band edges and the permittivity, and pydefect 0.10.1 for the correction", "known_error": "This sort of defect wasn't checked systematically, but donors' levels deeper than 0.1 eV were 0.4 eV from measured ones on average, and anion vacancies' 0.6 eV; formation energies were 0.5 eV off for Schottky and Frenkel pairs, nearly all in halides, and a like calculation of neutral oxygen vacancies was 0.8 eV off. All those tests but the oxygen vacancies' had VASP's energies for the supercells, and not our DFT code's. The cells weren't relaxed again in our DFT code, which would usually change the energies only slightly."}, "notes": ["Charges from +1 to −1 were calculated, in a supercell of 84 atoms whose images lie 9.8 Å apart. There, at one mean-value k-point, away from Γ, VASP relaxed six defect structures with PBEsol, and then, with r²SCAN, the best at each charge that the defect held. A relaxation stops, often at its first step in the second functional, once it is predicted to gain under 4 meV more in the first or 8 meV in the second, and that gain is counted. One that runs out of steps may have up to 50 meV left. The size correction (after Kumagai and Oba) uses a static permittivity of 4.9 to 5.3 by axis.", "Only its likeliest places were calculated, so a lower one may have been missed. Only the nearest neighbours are listed, so longer bonds may be left out. HSE06 often makes so wide a gap too narrow, by a few tenths of an eV or, in the widest, by over 2 eV, so levels may lie further from one edge or both than is given, and one just inside the true gap may be missed. The edges' error also passes into the formation energies of charged states, and of those with a shallow or localised carrier.", "The remaining notes are on the crystal's structure and ground state.", "A real form can lie above another if it is made at high pressure or temperature. DFT can also misrank two forms, as r²SCAN puts rutile above anatase, and hcp Co above bcc.", "The gap in r²SCAN is typically 20 to 30% too narrow, by our tests."], "caution": "Some of these results are doubtful; see the notes after them.", "values": {"host_band_gap_eV": 7.01, "stable_charges": [1, 0], "further_charges_may_be_stable": true, "transition_levels": [{"charges": "+1/0", "above_valence_band_eV": null, "below_conduction_band_eV": null}], "formation_energy_with_fermi_level_at_valence_band_top_eV": {"+1": -2.39, "0": null}, "formation_energy_with_fermi_level_in_mid_gap_eV": 1.11, "growth_for_these_energies": {"favours_the_defect": "most", "chemical_potentials_from_elements_at_0_K_eV": {"K": -2.43}, "in_equilibrium_with": ["elemental P", "solid KPO₃ from the Materials Project", "solid KMg₆(P₃O₁₀)(P₂O₇)₂ from the Materials Project"]}, "opposite_growth": {"chemical_potentials_from_elements_at_0_K_eV": {"K": -4.29}, "in_equilibrium_with": ["O₂ gas at 1000 K and 1 bar", "solid MgP₂O₆", "solid MgP₄O₁₁ from the Materials Project"], "adds_to_formation_energy_eV": 1.87}, "unpaired_electrons": {"+1": 0, "0": 1}}, "structure": {"cell": {"a": 6.623, "c": 9.822}, "sites": [["K", "2a", 0, 0, 0], ["Mg", "2c", "1/3", "2/3", 0], ["P", "6k", 0.4416, 0.049, 0.25], ["O", "6k", 0.4275, 0.2839, 0.25], ["O", "12l", 0.0741, 0.4115, 0.12]], "relaxed_in": "r²SCAN", "starting_structure": "a measured one from the Crystallography Open Database"}, "ground_state": {"method": "r²SCAN", "program": "our DFT code", "energy_above_hull_meV_per_atom": 6, "magnetic_order": "none"}, "notes_on_the_results": {"notes": ["Aligned by the mean electrostatic potential, HSE06's valence-band top lies 0.86 eV below r²SCAN's, and its conduction-band bottom 0.36 eV above r²SCAN's, whose gap is 5.80 eV with the supercell's settings. Unless it is said below, a deep level stays put while those edges move, so its depth changes by that edge's shift.", "The formation energies and levels are from single points in our DFT code with r²SCAN, at the same k-point, on the structures that VASP relaxed: the perfect cell's and the defect's at a charge of +1, and also as the trapped electron distorts it. The elements' energies are our DFT code's too, as the chemical potentials are. The structures, the spins, the orbitals that decide which states count and the relaxation that follows a capture are VASP's. So are r²SCAN's own gap and band edges above.", "It isn't known whether the defect can turn negative.", "At a charge of +1, it has 12 O at 2.67 to 3.04 Å and 6 P at 3.12 Å. At a charge of 0 the defect has the localised electron. 34% of its orbital is on one P, with 59% in all on four O nearby. The P's 4 bonds to O, of 1.47 to 1.61 Å, lengthen by between 0.03 and 0.72 Å.", "From its element at 0 K, whatever else that would form, it costs 2.43 eV less.", "The following capture's numbers are only for information, and aren't settled, since the energy of one of its two charges isn't. At a charge of 0 the defect can capture a hole from the valence-band top, which frees 4.62 eV. The atoms then move, by 5.1 amu^½ Å in mass-weighted distance, and give 3.68 eV to phonons, so the emission peaks at 0.94 eV. Of that relaxation, 0.39 eV is the correction for the cell's size, mostly for the ions' polarisation beyond it. The motion and its forces are only those within the cell. By the forces that set off that motion, the phonons' mean energy is 49 meV, and so the Huang–Rhys factor is 75. That makes the band 1.00 eV wide at half its height in the cold, and 1.16 eV at 300 K. The two states' parabolas cross 0.06 eV up, which is the classical barrier to capture without light. Any error in HSE06's gap passes into these energies.", "At a charge of 0 the electron is loosely trapped. In our tests such ones came out up to 1.1 eV deeper than in HSE06, so that charge's energy and levels aren't settled.", "These numbers aren't settled, and are only for information. With the Fermi level at the valence-band top, the formation energy came out at 2.23 eV at a charge of 0. A localised carrier's energy is from an orbital of the distorted cell without it, and moves with its band edge from r²SCAN to HSE06. Counted from the valence-band top, the runs put the level (+1/0) at 4.62 eV.", "O₂ is taken as no richer than at 1000 K and 1 bar, and all else is at 0 K. With the Fermi level less than 2.39 eV above the valence-band top its energy is below zero, so it would form until it had pushed the Fermi level back.", "The remaining notes are on the crystal's structure and ground state.", "The crystal lies 6 meV per atom above another structure of this formula, one from our own calculations in space group R3."]}, "run_times": {"this_property": ["Our DFT code, r²SCAN single point (28 atoms, 48 k-points): 18 s on 4 vCPUs (AMD EPYC).", "Our DFT code, HSE06 single point with band energies (28 atoms, 18 k-points, bands at 1 k-point): 48 s on 16 vCPUs (AMD EPYC).", "Our DFT code, r²SCAN single point with band energies (28 atoms, 75 k-points, bands at 4 k-points): 18 s on 4 vCPUs (AMD EPYC).", "Our DFT code, r²SCAN DFPT Γ-point phonons, permittivity and Born charges with their ground state (28 atoms, 48 k-points, further k-points of its own for the field's response): 70 s on 16 vCPUs (AMD EPYC).", "pydefect, finite-size charge corrections, 13 runs: 2 to 6 s each on 4 vCPUs, summing to 37 s.", "Our DFT code, r²SCAN single point, 3 runs (1 k-point): from 19 s (85 atoms, charged cell) to 23 s (84 atoms) on 4 vCPUs (Intel Xeon), summing to 64 s.", "Our DFT code, r²SCAN single point with band energies (28 atoms, 75 k-points, bands at 13 k-points): 46 s on 4 vCPUs (Intel Xeon).", "Its runs, timed or not, include those on the perfect crystal, and any on an element, but not those behind its hull of competing phases."]}}